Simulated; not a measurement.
{"formula": "V2RuGa", "space_group": "F-43m", "property": "magnetocrystalline anisotropy and orbital moments", "method": {"name": "r²SCAN with spin–orbit coupling, by second variation with a local stand-in for r²SCAN's exchange–correlation kernel in the spins' response", "program": "dft", "known_error": "We haven't tested its orbital moments against measurements."}, "notes": ["Orbital moments are means over a site's atoms, within atomic spheres, in second variation, and positive where parallel to the atom's spin.", "The finest k-mesh has 729 points, with 43 empty bands and a smearing of 0.1 eV.", "An element's sites are numbered as they come in the structure.", "The remaining notes are on the crystal's structure and ground state.", "r²SCAN can give a metal moments that are too large, or that the real one lacks, and can choose the wrong order.", "r²SCAN's large moments on V made several metals' volumes over 5% too large in our tests."], "structure": {"cell": {"a": 6.029}, "sites": [["V", "4a", 0, 0, 0], ["V", "4c", 0.25, 0.25, 0.25], ["Ru", "4b", 0.5, 0.5, 0.5], ["Ga", "4d", 0.75, 0.75, 0.75]], "relaxed_in": "r²SCAN", "starting_structure": "a calculated one from the Open Quantum Materials Database"}, "values": {"anisotropy_constant_MJ_per_m3": null, "spin_magnetisation_T": 0.59, "orbital_moments_μB": {"spins along a": {"V1": -0.003, "V2": -0.012, "Ru": 0.007}}}, "ground_state": {"method": "r²SCAN", "program": "dft", "energy_above_hull_meV_per_atom": 13, "magnetic_order": "ferromagnetic"}, "notes_on_the_results": {"notes": ["Spin–orbit coupling is added to the collinear state by second variation. In r²SCAN the spin moments within atomic spheres are V1 2.07, V2 −0.10, Ru 0.38 μB.", "The crystal and its order are cubic, so to second order in the coupling no direction is favoured. The fourth-order constant that is left isn't calculated. In a metal it is usually some hundredths of a MJ/m³, but can be much more where an atom has a large orbital moment."]}, "run_times": {"this_property": ["r²SCAN single point with force-theorem magnetic anisotropy (4 atoms, 9×9×9 k-mesh, spin-polarised): 38 s on 4 vCPUs (Intel Xeon)."]}}